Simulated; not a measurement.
{"fragment": "Al(CH3)2Cl", "formula": "AlC2H6Cl", "covered_by": "N*, 16 in the cell, or 10.9 a nm²", "face": "θ-CuAl₂(001)", "about": "Part of a network of reactions for the thermal atomic layer deposition of CuAl2 on itself. The slab was cut from the crystal at rev-vdW-DF2's lattice (a = 6.044, c = 4.870 Å), and is 7.1 Å thick, with its lowest 55% of atoms held and Al outermost. In rev-vdW-DF2 it had the lowest surface energy of 29 endings of 9 low-index faces that aren't polar, each in its smallest cell, at chemical potentials midway between those of the film's equilibria with its two neighbouring solids. In rev-vdW-DF2's tests of this slab with Cl, CO and an adatom, a finer k-mesh than the energies' moved an energy of adsorption by up to 0.07 eV (5.8%), a wider cell (where the site was the same) by 0.02 eV (1.8%), and more held layers by 0.10 eV (8.0%), where the percentages are of those energies' mean size. The film is taken to be this form of the crystal, though it may grow in another, or be amorphous.", "method": "Plane-wave PAW DFT in our DFT code. rev-vdW-DF2 made the structures and vibrations, from starts that learned potentials proposed, and r²SCAN+rVV10, optB88-vdW and RPBE are single points on those structures. optB88-vdW is close kin to rev-vdW-DF2, so their agreement shows little. RPBE has no dispersion, so it binds large fragments too weakly, to the slab and to each other. A star marks what is adsorbed. Energies are electronic, with no zero-point energy unless they say so. PET-MAD ran with D3 dispersion. The slab is Al64Cu24, with its lowest 48 atoms held, in a cell of 1.46 nm² by 27.5 Å, with a dipole correction. Its k-mesh is 3×3 for structures and 3×3 for energies, which are extrapolated from a Gaussian smearing of 0.2 eV. Each energy had a search for lower electronic states. rev-vdW-DF2's also tested for a magnet, and the other methods have spin only where it found one. In a bond or a structure the slab's atoms are marked (s) and the layer's (l), and z is from the slab's highest atom under the layer alone. Atoms count as bonded within 1.22 times the sum of their covalent radii plus 0.1 Å, and hollows of different stacking aren't told apart. Wavenumbers are with the slab held still, so by the reduced mass the stretch of a bond to one of its atoms is too low, by up to about half where that atom is much the lighter. The layer is held still too, so the stretch of a heavy atom's bond to one of its light atoms can be several times too low. The layer's copies are spectators, and whatever the equation names is added to them. Every structure has that same count, which stay whole on the slab but are arranged anew, and its energy is taken against the layer alone, as its own search arranged it, which needn't be the lowest way. What is added can squeeze the spectators into the rest of a small cell, which can cost more than on a wide face at this coverage. Only a metal atom that is added, bare or in a complex, may bond to spectators, and not if one of its ligands is their like. Any other bond to one counts as another species, and so as another step. Whether such a layer would form, or last at a process's temperature, isn't tested here.", "the_layer_alone_in_rev-vdW-DF2": {"copies_by_their_bonds": {"N to 3 Al and 1 Cu": 8, "N to 3 Al": 8}, "it_rebuilds_the_face": "It moves atoms of the slab by up to about 1.4 Å."}, "known_errors": ["Against 9 binding energies of H, O and small molecules on Ru, Rh and Ir, derived from measurements, the mean absolute error was 0.33 eV (29% of the mean size) in rev-vdW-DF2, 0.49 (43%) in r²SCAN+rVV10, 0.33 (29%) in optB88-vdW and 0.29 (25%) in RPBE. In rev-vdW-DF2, all of them were too strong. RPBE's error is mostly that of NH₃ and two alkanes, which it binds too weakly or not at all. In rev-vdW-DF2, 7 differences between them of over 0.2 eV (0.61 on average) were 25% off, and 100% had the right sign. So rev-vdW-DF2 missed our pass mark (0.2 eV and 25%, with differences under 50% off and 85% right in sign). Trends between faces are barely tested. No measured case had a halogen, a precursor or a large ligand, or was on Mo or a compound.", "In all 26 whole reactions that were checked against tabulated enthalpies (of metal halides, carbonyls and RuO₄), all four methods put the way from the gaseous precursor to the film too far uphill, by a mean 1.6 to 1.9 eV a molecule (47% to 57% of the mean size). Their spread doesn't show this error, and how it's shared among the steps is unknown.", "That check is of clean faces. Among spectators only two values were checked, water's binding among O on Ru and CO's barrier to burning among O on Rh (with 0.44 of a layer, against the measured 0.5), and the mean absolute error was 0.18 eV (20% of the mean size) in rev-vdW-DF2, 0.33 (37%) in r²SCAN+rVV10, 0.18 (21%) in optB88-vdW and 0.27 (30%) in RPBE. These are too few for a pass.", "A lower arrangement may exist. A fragment that is no step's reactant has seldom had such a start.", "Of 161 random states and tops on covered faces, a search twice as long from another seed found one lower by over 0.1 eV for 29 (18%), by 1.12 eV at most, and only a higher one for 25. It found one for 1 of the 2 that had none.", "In 14 random cases with no spin in the narrower cells, VASP's r²SCAN+rVV10 gave the saddles' heights over their two ends within 0.008 eV of this program's on average (1.0% of their mean size), and 0.04 eV at worst."], "search": "The learned potential PET-MAD relaxed 56 starts, and then 96 changes to the lowest. The starts brought the free molecule down onto the layer or into a hole in it, or took its poses from the clean face, so a lower form may lie behind a barrier. Some were set aside, as two spectators came within bonding distance (27 starts); it broke up (1 start); it bonded to a spectator (1 start). Another learned potential relaxed the lowest again. DFT relaxed 4 of the proposed structures.", "reaction": "Al(CH3)2Cl(g) → Al(CH3)2Cl*", "its_energy_eV": {"covered": {"rev-vdW-DF2": -2.19, "r²SCAN+rVV10": -2.47, "optB88-vdW": -2.32, "RPBE": -1.3, "range": "1.17 eV, 57% of their mean size (0.28 eV without RPBE)", "signs": "agree"}, "clean": {"rev-vdW-DF2": -1.33, "r²SCAN+rVV10": -1.44, "optB88-vdW": -1.39, "RPBE": -0.57}}, "rise_from_the_clean_face_eV": {"rev-vdW-DF2": -0.86, "r²SCAN+rVV10": -1.03, "optB88-vdW": -0.94, "RPBE": -0.73, "range": "0.30 eV, 34% of their mean size (0.17 eV without RPBE)", "signs": "agree"}, "in_rev-vdW-DF2": {"bonded": "Al to 3 Al; Cl to 1 Al; Al to a spectator's N", "bonded_on_the_clean_face": "Al to 2 Al; Cl to 1 Al", "bonds_to_the_slab_Å": {"Al1–Al(s)": [3.04, 3.05, 3.06], "Cl10–Al(s)": [2.34]}, "own_bonds_Å": {"Al1–C2": 1.97, "Al1–C6": 1.97, "Al1–Cl10": 2.33}, "bader_charge_e": -0.05, "bader_charges_e": {"Al1": 2.32, "C2": -0.72, "C6": -0.73, "Cl10": -0.85}, "work_function_eV": {"the_layer_alone": 3.91, "with_it": 4.2}, "to_the_nearest_spectators_Å": ["Al1–N(l) 1.95", "Cl10–N(l) 3.28", "Cl10–N(l) 3.38"], "structure_Å": "Al1 0.00 0.00 2.37; C2 -1.67 -0.86 2.99; H3 -1.67 -0.86 4.09; H4 -1.77 -1.91 2.67; H5 -2.58 -0.33 2.67; C6 1.74 -0.51 3.14; H7 1.69 -0.44 4.24; H8 2.57 0.13 2.81; H9 2.02 -1.56 2.91; Cl10 -0.25 2.28 2.73; Al(s) -1.36 -0.76 -0.26; Al(s) 0.14 2.33 0.42; Al(s) 1.60 -0.85 -0.08; N(l) 0.10 0.23 0.44; N(l) -1.34 3.35 -0.17; N(l) 1.67 3.35 0.16"}, "notes": ["Al(CH3)2Cl* is bound differently on the clean face (Al to 2 Al; Cl to 1 Al), so the two faces' values are of unlike states."], "doubts": ["Some of these results are doubtful; see the notes after them."], "notes_on_the_results": {"doubts": ["Al(CH3)2Cl*, with the layer, moves an atom of the slab by about 1.8 Å, so it doesn't simply lie on the face as that was cut."]}, "run_times": ["a search for a fragment's layers with the learned potential PET-MAD (112 atoms): 2,345 s on 16 vCPUs (AMD EPYC).", "anneals by molecular dynamics, and relaxations with a learned potential, and not DFT (104 atoms): 102 s on one shared H100.", "relaxations with a learned potential, and not DFT, 2 runs (104 to 114 atoms): 1 to 2 s each on one shared H100.", "rev-vdW-DF2 relaxation of a slab in our DFT code, 8 runs (104 to 114 atoms): 72 to 986 s each on 16 vCPUs (AMD EPYC, Intel Xeon).", "rev-vdW-DF2 single point on a slab in our DFT code, with a search for lower electronic states, 4 runs (104 to 114 atoms): 48 to 624 s each on 16 vCPUs (AMD EPYC, Intel Xeon).", "a search for a fragment's poses with the learned potential PET-MAD (98 atoms): 1,244 s on 16 vCPUs (AMD EPYC).", "a search for a fragment's poses among spectators with the learned potential PET-MAD (114 atoms): 782 s on 16 vCPUs (AMD EPYC).", "r²SCAN+rVV10 single point on a slab in our DFT code, with a search for lower electronic states, 2 runs (104 to 114 atoms): 348 to 550 s each on 16 vCPUs (Intel Xeon).", "optB88-vdW single point on a slab in our DFT code, with a search for lower electronic states, 2 runs (104 to 114 atoms): 54 to 69 s each on 16 vCPUs (AMD EPYC).", "RPBE single point on a slab in our DFT code, with a search for lower electronic states, 2 runs (104 to 114 atoms): 42 to 60 s each on 16 vCPUs (AMD EPYC).", "rev-vdW-DF2 force constants of an adsorbate by finite differences in our DFT code, 2 runs (114 atoms): 1,060 to 1,152 s each on 16 vCPUs (AMD EPYC, Intel Xeon)."]}